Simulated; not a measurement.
{"what": "The passage of one Xe atom from the gas through monolayer h-BN with a 13-atom hole (the three rings about one B) whose 9 rim atoms each carry one H.", "series": ["Gases through monolayer h-BN with a 13-atom hole (the three rings about one B) whose 9 rim atoms each carry one H (the gas changes)", "Xe through openings in monolayer h-BN (the opening changes)"], "method": "Plane-wave PAW DFT in VASP 6.6.1, with Gaussian smearing of 0.01 eV, and a correction of the energy for the cell's dipole. Structures, and every value that names no other method, are from r²SCAN+rVV10 on Γ alone, at its own lattice constant. Structures, paths and vibrations are on quicker settings (450 eV, coarser grids and softer datasets), and the values under energies are single points at 500 eV. At each minimum and top the next lower total moment was tried too. So was the next higher, if the free guest and the empty sheet have that much, if moments were opposed, or if the gap for turning a spin was under 1.2 eV. Where a low-lying state had two or more unpaired electrons on separate atoms, one start with those opposed was tried as well. The values of HSE06+D3(BJ), rev-vdW-DF2, RPBE+D3(0) are single points at those structures, from r²SCAN+rVV10's lowest spin state and any of another total within 0.4 eV, and not their own minima or saddles. D3 is added by the library dftd3, with no three-body term. The periodic cell is neutral, with one guest, and the sheet free-standing, with no substrate or field. Spin is collinear, with no spin–orbit coupling. Energies are static, with no zero-point or thermal terms, except where they say so.", "search": "The learned potential PET-MAD-S 1.6 proposed the structures. It relaxed the gas from 36 random places and turns within the sheet, each at a fixed height and within 4.0 Å of the defect's middle, and from ten above it. From 1 of the lowest of those in which the gas and the sheet stayed whole, it pulled the gas out to both sides, which gave 1 whole way through. r²SCAN+rVV10 followed the lowest from end to end, by our own optimiser: each image was relaxed across the path, with a spring to its proposed place, and the saddles of any highest humps were then converged with no spring. A saddle's order was tested only in the gas's own vibrations. Minima were relaxed in r²SCAN+rVV10 with every atom free and the cell fixed. No way was tried on which the gas comes out in pieces or changes atoms with the sheet, and reactions weren't searched for, so a lower route or minimum may exist.", "lab_check": "This kind missed four of its five marks against measurements, in r²SCAN+rVV10, one of them only for want of two rates. The barriers out of bilayer silica's cage for Ar, Kr and Xe are 1% under, 11% over and 22% over those that we infer from release temperatures on Ru (Zhong et al., Adv. Funct. Mater. 29, 1806583), so their rise from Ar to Xe is 57% too steep. Ten wells on graphene are 19% deeper in all than values scaled from graphite's, and neon's twice as deep. Three wells' heights are within 4%. Of twelve measured limits on rates through perfect sheets, ten are met, and for two we have no rate. We found no measured barrier for a known vacancy, boundary or hole, so those are unchecked.", "known_errors": "The search can miss a lower path or minimum. Eight random cases were searched again, harder and from another seed: seven gave the same within 2 meV, and one a top 16% higher. In cells 1.8 times as large, three cases on graphene and h-BN had tops and wells within 7%. The other functionals are at the main one's lattice constant, so part of their spread is strain. In graphene and h-BN, RPBE gains about 0.8 eV for each Å by which the sheet's bonds lengthen in all, which can be most of a low barrier, and rev-vdW-DF2 a third of that. On the chalcogenides that turns the relaxations' noise into up to 0.01 eV, or all of helium's well. ", "definitions": "Energies count from the free, relaxed gas and the empty sheet, unless they say otherwise. The path runs from above the sheet to below it. A height is that of the gas's centre of mass over the sheet's middle plane, as that lies about the opening. A well is a minimum in which the gas is whole, and none of its atoms lies within 1.2 times their covalent radii's sum of one of the sheet's. A minimum that fails that test counts as bonded, but for a noble gas's. The energy that is simply called the well's is that of the lowest before the path's first hump, or where the faces are alike, of any deeper one after its last, whose mirror image would come first. One within the opening is any between the first and last humps, and can lie outside the sheet. The contacts are the shortest, and the tightest for the atoms' covalent radii, and needn't be whole shells. An element's widening is the mean move, away from the gas and within the sheet's plane, of its atom that is nearest to the gas and any up to 0.3 Å further.", "empty_sheet": {"cell": "B41N42H9", "lattice_constant_A": 2.498, "faces_are_alike": true, "widest_straight_channel_radius_to_the_nuclei_A": 2.93, "buckling_A": 0.76, "cell_moment_muB": 0, "gap_between_the_cells_levels_at_Γ_eV": {"r²SCAN+rVV10": 5.05, "HSE06+D3(BJ)": 5.57}, "about": "This is the lowest form that was found from starts near the plain cut. One whose atoms have hopped to other sites could be lower.", "largest_move_as_the_opening_relaxed_A": 0.74}, "free_gas": {"moment_muB": 0}, "outcome": "In r²SCAN+rVV10 the top lies under the free gas, so it's a barrier only to a molecule that has settled in a well.", "energies": {"top_over_the_free_gas_eV": {"r²SCAN+rVV10": -0.134, "HSE06+D3(BJ)": -0.146, "rev-vdW-DF2": -0.087, "RPBE+D3(0)": -0.143}, "well_over_the_free_gas_eV": {"r²SCAN+rVV10": -0.215, "HSE06+D3(BJ)": -0.246, "rev-vdW-DF2": -0.181, "RPBE+D3(0)": -0.202}, "top_over_the_well_eV": {"r²SCAN+rVV10": 0.081, "HSE06+D3(BJ)": 0.1, "rev-vdW-DF2": 0.094, "RPBE+D3(0)": 0.058}}, "agreement": {"top_over_the_free_gas": "The 4 functionals span 0.059 eV (44% of r²SCAN+rVV10's value), and agree on the sign.", "well_over_the_free_gas": "The 4 functionals span 0.065 eV (30% of r²SCAN+rVV10's value), and agree on the sign."}, "the_gas's_vibrations_per_cm": {"about": "Harmonic, with the sheet held still, and negative where imaginary. Those under about 100 are within the noise.", "at_the_top": [61, 63], "along_the_path": 24}, "what_zero_point_energy_would_add_to_the_top_eV": 0.008, "well_before_the_top": {"height_A": 1.51, "from_the_axis_A": 0.2, "closest_contacts_A": ["Xe to H 3.27", "Xe to H 3.28", "Xe to H 3.31", "Xe to H 3.35", "Xe to H 3.35", "Xe to H 3.38"], "bader_charge_e": 0.02, "largest_move_of_a_sheet_atom_A": 0.1, "cell_moment_muB": 0, "gap_between_the_cells_levels_at_Γ_eV": {"r²SCAN+rVV10": 5.05, "HSE06+D3(BJ)": 5.66}}, "top_of_the_path": {"height_A": 0.01, "from_the_axis_A": 0.01, "closest_contacts_A": ["Xe to H 2.94", "Xe to H 2.94", "Xe to H 2.98", "Xe to H 2.98", "Xe to H 3.01", "Xe to H 3.01"], "bader_charge_e": 0.03, "widening_A": {"H": 0.01}, "largest_move_of_a_sheet_atom_A": 0.19, "cell_moment_muB": 0, "gap_between_the_cells_levels_at_Γ_eV": {"r²SCAN+rVV10": 5.02, "HSE06+D3(BJ)": 5.7}, "energy_of_deforming_the_sheet_alone_eV": 0.01}, "path": {"about": "In r²SCAN+rVV10 on the quicker settings, with the smearing's entropy. Here energies count from the first image, in which the gas is already near the sheet, at about -0.08 eV from the free gas. The images include the saddles that were climbed. The others are only roughly relaxed, on springs, and can lie a few per cent over those. Of two humps that mirror each other only one was climbed.", "images_height_A": [3.44, 2.91, 2.38, 1.84, 1.31, 0.78, 0.01, -0.79, -1.31, -1.84, -2.37, -2.9, -3.44], "images_eV": [0.0, -0.04, -0.09, -0.12, -0.12, -0.09, -0.05, -0.09, -0.13, -0.12, -0.08, -0.04, 0.0], "saddles": [{"height_A": 0.01, "eV": -0.05}]}, "structures": {"about": "Cartesian positions in Å, from r²SCAN+rVV10, of the guest and then of 30 of the sheet's atoms about its way.", "cell": [[14.99, 8.654, 0.0], [-14.99, 8.654, 0.0], [0.0, 0.0, 14.0]], "empty": ["B 3.76 -2.17 0.02", "N 3.79 -0.75 -0.03", "B 5.00 0.00 -0.08", "B -3.77 2.18 -0.01", "N -3.75 3.60 -0.10", "B -2.50 4.33 -0.18", "N -1.25 3.66 -0.31", "B 0.00 4.35 -0.30", "N 1.25 3.67 -0.37", "B 3.78 2.18 -0.23", "N 5.00 1.45 -0.14", "B 2.50 4.34 -0.27", "B -2.51 -4.33 0.29", "B 0.00 -4.37 0.26", "B 2.50 -4.33 0.11", "N 2.54 -2.91 0.09", "B -3.77 -2.17 0.31", "N -2.55 -2.91 0.39", "B -5.00 0.00 0.18", "N -3.80 -0.75 0.32", "N -4.99 1.45 0.08", "H -1.68 -2.41 0.45", "H -2.93 -0.25 0.37", "H -2.74 1.58 -0.01", "H -1.25 2.66 -0.36", "H 1.25 2.66 -0.43", "H 2.75 1.58 -0.31", "H 2.92 -0.24 -0.04", "H 1.67 -2.40 0.10", "H 0.00 -3.17 0.36"], "well_before_the_top": ["Xe 0.11 0.16 1.50", "B 3.76 -2.17 -0.04", "N 3.79 -0.75 -0.11", "B 5.00 0.00 -0.13", "B -3.77 2.18 0.01", "N -3.75 3.60 -0.07", "B -2.50 4.33 -0.15", "N -1.25 3.66 -0.28", "B 0.00 4.35 -0.28", "N 1.25 3.67 -0.36", "B 3.78 2.18 -0.27", "N 5.00 1.45 -0.17", "B 2.50 4.33 -0.27", "B -2.50 -4.33 0.28", "B 0.00 -4.36 0.23", "B 2.50 -4.33 0.07", "N 2.54 -2.91 0.01", "B -3.77 -2.17 0.31", "N -2.55 -2.91 0.38", "B -5.00 0.00 0.19", "N -3.80 -0.75 0.32", "N -5.00 1.45 0.10", "H -1.68 -2.41 0.43", "H -2.92 -0.25 0.36", "H -2.74 1.58 0.00", "H -1.25 2.65 -0.34", "H 1.25 2.66 -0.42", "H 2.75 1.59 -0.39", "H 2.92 -0.25 -0.14", "H 1.67 -2.40 0.01", "H 0.00 -3.17 0.30"], "top_of_the_path": ["Xe -0.01 0.01 0.00", "B 3.76 -2.17 -0.01", "N 3.79 -0.75 -0.10", "B 5.00 0.00 -0.14", "B -3.77 2.18 0.01", "N -3.75 3.60 -0.10", "B -2.50 4.33 -0.22", "N -1.25 3.67 -0.41", "B 0.00 4.36 -0.39", "N 1.25 3.68 -0.50", "B 3.79 2.19 -0.36", "N 5.00 1.45 -0.22", "B 2.50 4.34 -0.37", "B -2.51 -4.34 0.37", "B 0.00 -4.37 0.35", "B 2.50 -4.33 0.13", "N 2.54 -2.91 0.08", "B -3.77 -2.18 0.40", "N -2.56 -2.92 0.50", "B -5.00 0.00 0.23", "N -3.80 -0.75 0.41", "N -4.99 1.45 0.12", "H -1.69 -2.42 0.59", "H -2.94 -0.24 0.49", "H -2.74 1.58 0.00", "H -1.26 2.67 -0.49", "H 1.25 2.68 -0.60", "H 2.76 1.59 -0.50", "H 2.92 -0.24 -0.12", "H 1.67 -2.41 0.09", "H 0.01 -3.18 0.48"]}, "run_times": ["r²SCAN+rVV10 relaxations of the perfect sheet's unit in VASP, at eight lattice constants (2 atoms): 412 s on 8 vCPUs (AMD EPYC).", "starting structures, relaxed by the learned potential PET-MAD-S 1.6, 2 runs (92 atoms): 110 to 411 s each on 4 vCPUs (AMD EPYC).", "r²SCAN+rVV10 relaxation in VASP, with any trials of other spin states, 7 runs (92 to 93 atoms): 539 to 10,265 s each on 16 vCPUs (AMD EPYC, Intel Xeon).", "a search for resting places and paths, by the learned potential PET-MAD-S 1.6 (93 atoms): 197 s on 8 vCPUs (AMD EPYC).", "r²SCAN+rVV10 relaxation of one image across its path, in VASP, 14 runs (93 atoms): 213 to 627 s each on 16 vCPUs (AMD EPYC, Intel Xeon).", "r²SCAN+rVV10 search for a saddle in VASP, with the guest's vibrations and any trials of other spin states there (93 atoms): 1,251 s on 16 vCPUs (AMD EPYC).", "single points in VASP, with any trials of other spin states, by r²SCAN+rVV10, rev-vdW-DF2, RPBE+D3(0), 3 runs (92 to 93 atoms): 786 to 1,777 s each on 16 vCPUs (AMD EPYC, Intel Xeon).", "single points in VASP, with any trials of other spin states, by r²SCAN+rVV10, HSE06+D3(BJ), 3 runs (92 to 93 atoms): 429 to 678 s each on 32 vCPUs (AMD EPYC, Intel Xeon).", "single points in VASP, with any trials of other spin states, by r²SCAN+rVV10 (92 atoms): 448 s on 16 vCPUs (AMD EPYC).", "single points in VASP, with any trials of other spin states, by r²SCAN+rVV10, rev-vdW-DF2, RPBE+D3(0) (1 atoms): 171 s on 8 vCPUs (AMD EPYC).", "single points in VASP, with any trials of other spin states, by r²SCAN+rVV10, HSE06+D3(BJ) (1 atoms): 124 s on 8 vCPUs (AMD EPYC).", "single points in VASP, with any trials of other spin states, by r²SCAN+rVV10 (1 atoms): 55 s on 8 vCPUs (AMD EPYC)."]}